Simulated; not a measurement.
{"formula": "LiFe(SeO3)2", "space_group": "I-42d", "property": "orbital make-up of the electronic states", "method": {"name": "r²SCAN+U (U = 2.5 eV on Fe), with Löwdin's projections of the states", "program": "our DFT code", "known_error": "In our tests on eleven compounds of Cr to Ni, VASP's U, which acts on other orbitals than our DFT code's, gave the d states 1 to 9 points more of the valence edge, in one made the lowest empty state another band's, and moved the d states' centre up by up to 0.4 eV and the anion's p down by up to 0.6 in the five where those were compared, while another choice of orbitals often changes a share by 10 to 60% of itself."}, "notes": ["Our DFT code projects the states on free atoms' orbitals, made orthogonal by Löwdin's method, and our own script averages over energy, so counts and shares are approximate.", "A shell's centre is the mean energy of the middle 80% of its filled states, over all its element's atoms, and its marks are the means around their 10% and 90% points. Its count includes its share of the bonds, so a formally empty shell has one too.", "What a shell has below the lowest energy that is counted, as in the 2s bands of N, O and F, is left out, so its count can be short.", "Energies are from the valence-band top, and states are counted down to −12 eV. A shell may have gaps between its marks, so its centre is a mean and needn't be a level. Weight in a distant band can pull a mark far out, and the centre too.", "The U lowers the filled states of the shell that it acts on and raises the empty ones, so these figures depend on its size.", "The shares of the highest filled and the lowest empty state are means over any states that are degenerate with them. Those within 0.3 eV can differ, since a flatter band nearby can outweigh that state.", "The rest of the states lies in shells that aren't named, such as most elements' outer s, or in no orbital, as between the atoms. Most metals' empty p shells aren't projected on, so their neighbours' counts and shares take in part of that weight.", "These states are calculated without spin–orbit coupling, which would split Se 4p.", "The remaining notes are on the crystal's structure and ground state.", "In our tests on oxides, the gap in r²SCAN with a U missed measured ones by 0.5 eV on average, and was about as often too wide as too narrow.", "r²SCAN+U can choose the wrong magnetic order, or give one to a crystal that really has none."], "values": {"filled_shells": {"Fe 3d": {"electrons_per_atom": 5.6, "centre_eV": -5.53, "lower_mark_eV": -6.9, "upper_mark_eV": -1.6}, "Se 4p": {"electrons_per_atom": 2.1, "centre_eV": -4.57, "lower_mark_eV": -6.5, "upper_mark_eV": -0.9}, "O 2p": {"electrons_per_atom": 5.0, "centre_eV": -2.52, "lower_mark_eV": -6.3, "upper_mark_eV": -0.4}}, "shares_within_0.3_eV_of_the_valence_band_top_percent": {"O 2p": 79, "Se 4p": 7, "Fe 3d": 6, "the rest": 8}, "shares_within_0.3_eV_of_the_conduction_band_bottom_percent": {"Fe 3d": 89, "O 2p": 7, "Se 4p": 2, "the rest": 2}, "shares_of_the_highest_filled_state_percent": {"O 2p": 82, "Fe 3d": 8, "Se 4p": 5, "the rest": 5}, "shares_of_the_lowest_empty_state_percent": {"Fe 3d": 89, "O 2p": 5, "Se 4p": 4, "the rest": 2}}, "structure": {"cell": {"a": 10.696, "c": 9.999}, "sites": [["Li", "8d", 0.0648, 0.25, 0.125], ["Fe", "8d", 0.7886, 0.25, 0.125], ["Se", "16e", 0.0541, 0.7253, 0.8403], ["O", "16e", 0.0701, 0.7094, 0.2543], ["O", "16e", 0.0814, 0.2084, 0.7901], ["O", "16e", 0.1592, 0.6828, 0.4949]], "relaxed_in": "r²SCAN+U (U = 2.5 eV on Fe)", "starting_structure": "a calculated one from the Materials Project"}, "ground_state": {"method": "r²SCAN+U", "program": "our DFT code", "energy_above_hull_meV_per_atom": 0, "magnetic_order": "antiferromagnetic"}, "run_times": {"this_property": ["Our DFT code, r²SCAN+U single point with density of states (40 atoms, 4×4×4 k-mesh, 8×8×8 k-mesh for the density of states, spin-polarised): 12 min on 16 vCPUs (AMD EPYC)."]}}